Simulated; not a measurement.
{"formula": "SrAu3Bi3", "space_group": "P6_3/m", "property": "optical response and colour of a metal", "method": {"name": "r²SCAN+rVV10", "program": "dft", "known_error": "In our tests on 21 metals, its reflectance near 633 nm missed the measured one by 4 percentage points in the median, but by 19 to 28 in copper, TiN and AuAl₂, and in an earlier test by 38 in VN."}, "notes": ["The spectrum is that of independent particles, without local fields or spin–orbit coupling. The free electrons' damping isn't calculated, but taken as 0.1 eV. The transitions between bands are smeared by 0.1 eV, and their lifetimes, which would smooth peaks and dips, are left out.", "A reflectance is a flat surface's at normal incidence, and the colour is that of its mirror reflection in daylight. They and ε are means over polarisations. The film is free-standing and has that mean ε, and the sunlight is AM1.5G. The sphere is far smaller than the wavelength, and a value for a range is a mean over photon energy.", "r²SCAN+rVV10 puts the filled d bands of Au too high, so any transitions from them begin too low, in a true metal by some tenths of an eV.", "The lowest plasmon is taken as the first energy at which ε₁ rises through zero with an ε₂ under 2, or under 5 if that zero is sharp. The strongest peak of energy loss can lie far higher. Over 8 eV ε₁ often grazes zero, so the plasmon can be many eV wide, and another zero could have counted. Its energy hasn't been tested against measurement."], "structure": {"cell": {"a": 9.49, "c": 4.815}, "sites": [["Sr", "2c", "1/3", "2/3", 0.25], ["Au", "6h", 0.4707, 0.0647, 0.25], ["Bi", "6h", 0.2915, 0.2319, 0.25]], "relaxed_in": "r²SCAN+rVV10", "starting_structure": "a calculated one from the Alexandria database"}, "values": {"unscreened_plasma_energy_of_free_electrons_eV": 1.67, "least_unscreened_plasma_energy_over_polarisations_eV": 1.42, "polarisation_of_plasmon_and_onset": "along c", "lowest_plasmon_eV": 10.98, "interband_onset_eV": null, "reflectance_percent": {"450 nm": 57, "550 nm": 56, "633 nm": 59, "650 nm": 58}, "permittivity_at_633_nm": {"ε1": 0.31, "ε2": 29}, "interband_ε2": {"0.5 eV": 71, "0.75 eV": 55, "1 eV": 41, "1.25 eV": 29, "1.5 eV": 25, "2 eV": 28, "3 eV": 14, "5 eV": 6.0}, "colour_CIELAB": {"L*": 80, "a*": 2, "b*": 1, "C*": 2}, "sunlight_absorbed_by_an_opaque_piece_percent": 42, "daylight_through_a_10_nm_film_percent": 20, "width_of_hyperbolic_range_eV": 0.0, "absorption_of_a_small_sphere_in_water_um2_per_um3": {"400 to 700 nm": 14, "700 to 1350 nm": 4.5}, "mean_interband_ε2_from_800_to_2500_nm": 43}, "ground_state": {"method": "r²SCAN+rVV10", "program": "dft", "energy_above_hull_meV_per_atom": 2, "magnetic_order": "none"}, "notes_on_the_results": {"notes": ["The free electrons' plasma energy is 1.67 eV (1.4 across c and 2.1 along c). The plasmon is given for light polarised along c, where the crystal conducts best. That polarisation's ε₁ first rises through zero at 0.25 eV, but with an ε₂ of 66 that is too damped to count as a plasmon. The lowest zero that is sharp, or has little loss, is the plasmon at 10.98 eV.", "Up to 8 eV, the mean ε₂ of the transitions between bands has a local peak of 73 at 0.6 eV. For light polarised along c, the ε₂ of the transitions between bands is already over 1 at 0.3 eV, the lowest energy that is looked at, so no onset is given. A clear window, in which it stays under 1 just above the plasmon, is looked for only where the plasmon lies under 5 eV.", "At 633 nm, by axis, ε is −0.19 + 26i across c and 1.3 + 34i along c. Depending on the polarisation, it reflects 58% across c and 61% along c, a contrast of 3 points.", "The absorption of a small sphere of it in water has no strong, clear peak between 0.5 and 5 eV, but rises to 86 μm² per μm³ by 5 eV. The sphere's plasmon needs ε₁ near −3.5 and a small ε₂.", "From 0.94 eV to 1.24 eV, ε₁ is negative for one polarisation and positive for another, and that is the widest of several such stretches. But to count as hyperbolic it has to be larger in size than ε₂ in both, and no such range is 0.05 eV wide. Within that stretch it comes nearest at 1.08 eV, where ε is −4.3 + 37i across c and 15 + 34i along c."]}, "run_times": {"this_property": ["r²SCAN+rVV10 single point with independent-particle optics (14 atoms, 225 k-points, 227 bands, k·p interpolation between the k-points): 40 s on 16 vCPUs (AMD EPYC)."]}}